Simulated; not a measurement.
{"property": "formation energy and charge levels of a defect in a 2D semiconductor or insulator", "host": "monolayer PdSe₂ (pentagonal)", "formula": "PdSe2", "defect": "Ir on a site of Pd beside an adatom of H", "symbol": "Ir_Pd–H_ad", "series": ["Atoms on a site of Pd, beside an adatom of H, in monolayer PdSe₂, with what is put in changing", "Monolayers with Ir on the site of a cation beside H as an adatom, with the host changing"], "method": "Plane-wave PAW DFT in our DFT code, on a free-standing monolayer that repeats only in its plane, with no symmetry and no vibrations. r²SCAN+rVV10 made 109 rough relaxations in a cell of 48 sites at one k-point, from different sites, remade bonds, random moves and net spins, and from the lowest neutral shapes among 120 relaxations in a learned potential. The search had no starts from the learned potential PET-MAD. In 3,051 other cases its starts gave a neutral form over 0.1 eV (4% of a typical gap) below the other first starts' in 1.0%, and such a form of another defect in 2.4%. That test covered only neutral states. r²SCAN+rVV10 relaxed the lowest few at each charge in the main cell of 72 sites at Γ, and HSE06, which has no dispersion here, relaxed the lowest few of those, and each charge's shape at the next. r²SCAN+rVV10 also tried HSE06's lowest. rev-vdW-DF2 relaxed only r²SCAN+rVV10's lowest, or failing that HSE06's. Each of these three functionals has its own lattice, which is held. Forces were brought under 0.025 eV/Å. The charges from −2 to +2 were tried. The screened hybrid is a single point on HSE06's structure. It is r²SCAN with a share of exact exchange that follows the sheet's calculated screening, from 7% at short range to 100% at long range. Spin–orbit coupling is only in the values that name it, which are single points with any moment along the normal. Each listed charge's lowest state in the main cell was tested by our DFT code's search for lower electronic states. A charged cell is corrected to a lone defect by our own form of the dielectric-slab correction (after Komsa and others, Phys. Rev. X 4, 031044), with r²SCAN+rVV10's static polarisabilities and the far atoms' potentials.", "lab_check_and_known_error": "This kind missed its lab check for levels, sites and ionisation energies, and passed it for the type of doping. The levels were measured by tunnelling in Mo and W dichalcogenides on substrates, while these sheets are free, and are themselves uncertain by 0.1 to 0.35 eV. With spin–orbit shifts added, HSE06's one-electron levels missed 21 measured depths by 0.30 eV on average (14% of the gap, against a mark of 10%), mostly by being shallower, and ordered 87% of clearly different pairs rightly. Its charge transition levels missed 12 by 0.29 eV (15%), the screened hybrid's by 0.27 (14%), and both ordered only 55% rightly. HSE06 had the measured type of doping in 24 of 26 cases, and the site, shape or spin in 10 of 14, some of them measured on thicker crystals, and two hosts' ionisation energies missed by 3% on average. Before doubtful measurements were set aside those were 25 of 29, 10 of 15 and, for three hosts, 6%. No formation energy was checked against a measurement. In r²SCAN+rVV10, and mostly in Mo and W dichalcogenides, a cell about twice as large moved formation energies and levels by 0.02 eV on average (under 1% of the mean energy or gap), though a shallow carrier's can move by 0.2. In that functional VASP repeated 49 formation energies to 0.02 eV on average (0.7% of their mean size), and 99 levels to under 0.01 eV (0.3% of the gap). In 59 cases from across this kind, a search with three times the starts found an HSE06 state that was over 0.1 eV lower (4% of a typical gap) at 10 of 195 charges, by up to 0.85 eV, though at none in a Mo or W dichalcogenide.", "definitions": "A defect counts as named while its guests stay near their sites and no other atom leaves its own by most of a bond. Other defects of the same atoms, such as swaps, weren't searched in full. Charge transition levels are thermodynamic, between the lowest shapes and spins found at each charge, and include the weakly screened energy of charging a sheet in vacuum. Of the band gaps, only the screened hybrid's and G₀W₀'s have that energy too, so a level just beyond another method's edge (a negative depth) can be inside a free sheet's gap. The screened hybrid's depths can be a few tenths of an eV too large, as its gap is mostly wider than G₀W₀'s and lacks spin–orbit coupling. A substrate or a dielectric would narrow the gap, and make donors and acceptors shallower. A carrier spreads over the cell if its mean weight on the outer half of the atoms is over 60% of that on all. A charge that is only such a carrier isn't counted, and a method that doesn't hold a charge has no value for its levels. A defect that is positive at mid-gap acts as a donor, and one that is negative as an acceptor, while a neutral one may still be a deep trap. There two charges are given where a level lies within 0.1 eV, and a neutral defect's spread carrier counts as given up. The screening length is 2π times the in-plane polarisability. One-electron levels are Kohn–Sham eigenvalues above that method's valence band, aligned by the far atoms with no charge correction. They're among the ten bands on either side of the last filled one, less those that spread over the cell. Without spin or spin–orbit coupling each holds two electrons. HSE06's solid reservoirs have r²SCAN+rVV10's cells, which are scaled to its own minimum unless they hold layers, chains or molecules. In a limit that is rich in one of the host's elements, the monolayer sets the other's, and no further compound is considered. A method in which the monolayer is unstable against its elements has no such limits. Heights count from the bent sheet, and nearest atoms are in Å from the defect's middle, with z along the normal. Moments are Hirshfeld's. A small v is a vacancy.", "notes": ["HSE06 suits metals poorly, so its formation energies that rest on metallic Pd are less sure, though the levels don't rest on that. In HSE06, r²SCAN+rVV10 and rev-vdW-DF2 that metal has a cohesion of about 3.0, 4.4 and 4.0 eV an atom.", "HSE06 suits metals poorly, so its formation energies that rest on metallic Ir are less sure, though the levels don't rest on that. In HSE06, r²SCAN+rVV10 and rev-vdW-DF2 that metal has a cohesion of about 6.4, 7.6 and 7.7 eV an atom.", "At the charge +2, r²SCAN+rVV10 didn't hold a further hole at the defect.", "In r²SCAN+rVV10 the level to the charge +1 lies well inside the valence band, and isn't listed.", "At the charge -1, HSE06 didn't hold a further electron at the defect.", "In r²SCAN+rVV10 the level to the charge -2 lies well inside the conduction band, and isn't listed."], "host_values": {"lattice_constants_Å": {"HSE06": [5.681, 5.846], "r²SCAN+rVV10": [5.642, 5.846], "rev-vdW-DF2": [5.678, 5.882]}, "bonds_in_HSE06_Å": {"Se–Se": [2.37], "Pd–Se": [2.43, 2.44]}, "band_gap_eV": {"HSE06": 2.21, "screened hybrid": 2.8, "r²SCAN+rVV10": 1.61, "rev-vdW-DF2": 1.39, "r²SCAN+rVV10 with spin–orbit coupling": 1.6, "G₀W₀ from r²SCAN, on HSE06's structure": 2.54}, "valence_band_from_the_vacuum_eV": {"HSE06": -5.97, "screened hybrid": -6.3, "r²SCAN+rVV10": -5.61, "rev-vdW-DF2": -5.6, "r²SCAN+rVV10 with spin–orbit coupling": -5.61}, "static_screening_length_in_r²SCAN+rVV10_Å": 28.5, "formation_energy_eV_per_formula_unit": {"HSE06": -1.3, "r²SCAN+rVV10": -0.51, "rev-vdW-DF2": -0.38}}, "formation_energy_when_neutral_eV": {"from fcc Ir, H₂ gas and fcc Pd": {"HSE06": 0.41, "r²SCAN+rVV10": 0.41, "rev-vdW-DF2": 0.54}, "on the two limits": "They are lower bounds, since a guest's own compounds with the host's elements may form first, which can raise them by several eV.", "Se-rich, with Ir from fcc Ir and H from H₂ gas": {"HSE06": -0.89, "r²SCAN+rVV10": -0.1, "rev-vdW-DF2": 0.16}, "Pd-rich, with Ir from fcc Ir and H from H₂ gas": {"HSE06": 0.41, "r²SCAN+rVV10": 0.41, "rev-vdW-DF2": 0.54}}, "energy_to_part_it_into_its_two_neutral_defects_eV": {"HSE06": 2.15, "r²SCAN+rVV10": 2.02, "rev-vdW-DF2": 1.92}, "charge_with_the_Fermi_level_at_mid_gap": {"HSE06": "0", "screened hybrid": "0", "r²SCAN+rVV10": "0", "rev-vdW-DF2": "0"}, "charges_stable_within_the_gap": {"HSE06": [0], "screened hybrid": [0]}, "charge_transition_levels": [], "agreement_of_the_methods": "HSE06, r²SCAN+rVV10 and rev-vdW-DF2 agree on the sign of the formation energy from the elements, and span 0.13 eV, or 24% of the largest. HSE06, screened hybrid, r²SCAN+rVV10 and rev-vdW-DF2 agree on its charge at mid-gap.", "states": [{"charge": 0, "method": "HSE06", "net_spin_μB": 0, "structure": "One Ir lies 0.07 Å along the normal from a site of Pd, with 1 H at 1.52 Å and 4 Se at 2.42 (×2) and 2.44 (×2) Å. One H lies 1.47 Å along the normal and 0.58 Å sideways from a site of Pd, with 1 Ir at 1.52 Å. The Ir and the H are 1.52 Å apart.", "Bader_charges_e": ["Ir +0.20", "H +0.03"], "one_electron_levels_in_the_gap_eV": {"HSE06": [], "r²SCAN+rVV10 with spin–orbit coupling": []}, "nearest_atoms": ["Ir -0.27 0.13 0.17", "H 0.27 -0.13 1.57", "Se 0.36 -2.09 -0.58", "Se 1.95 0.82 -0.58", "Se -0.89 2.38 0.85", "Se -2.51 -0.57 0.84", "Se 3.27 -0.58 0.82", "Se -3.70 0.81 -0.68", "Se -0.89 -3.52 0.84", "Se 0.38 3.73 -0.63"]}], "lowest_neutral_shapes_of_the_search": [{"method": "r²SCAN+rVV10, roughly, in the small cell", "above_the_lowest_eV": 0.0, "net_spin_μB": 0, "structure": "One Ir lies 0.10 Å along the normal from a site of Pd, with 1 H at 1.53 Å and 4 Se at 2.42 (×2) and 2.44 (×2) Å. One H lies 1.48 Å along the normal and 0.61 Å sideways from a site of Pd, with 1 Ir at 1.53 Å. The Ir and the H are 1.53 Å apart."}, {"method": "r²SCAN+rVV10, roughly, in the small cell", "above_the_lowest_eV": 1.46, "net_spin_μB": 0, "structure": "One Ir lies on a site of Pd, with 4 Se at 2.32 and 2.40 (×3) Å. One H lies 1.00 Å beyond the sheet's outer plane of atoms, leaning from its nearest atom, with 1 Se at 1.49 Å. The sheet bends by 0.2 Å across the cell. The Ir and the H are 3.23 Å apart."}, {"method": "r²SCAN+rVV10, roughly, in the small cell", "above_the_lowest_eV": 1.82, "net_spin_μB": 0, "structure": "One Ir lies 0.10 Å along the normal from a site of Pd, with 4 Se at 2.32, 2.40 (×2) and 2.41 Å. One H lies 0.15 Å beyond the sheet's outer plane of atoms, bridging two atoms, with 1 Pd at 1.62 Å and 1 Se at 1.76 Å. The sheet bends by 0.3 Å across the cell. The Ir and the H are 2.97 Å apart."}, {"method": "r²SCAN+rVV10, roughly, in the small cell", "above_the_lowest_eV": 1.84, "net_spin_μB": 0, "structure": "One Ir lies 0.08 Å along the normal from a site of Pd, with 4 Se at 2.29, 2.41 (×2) and 2.42 Å. One H lies 0.54 Å beyond the sheet's outer plane of atoms, bridging two atoms, with 1 Pd at 1.67 Å and 1 Se at 1.69 Å. Of the host's atoms, these have drawn apart: Pd–Se from 2.44 to 2.92 Å. The sheet bends by 0.2 Å across the cell. The Ir and the H are 3.30 Å apart."}], "run_times": ["r²SCAN+rVV10 single point in our DFT code (48 atoms): 26 s on 4 vCPUs (AMD EPYC).", "r²SCAN+rVV10 rough relaxations of the search, up to eight in turn, in our DFT code, 18 runs (49 atoms): 204 to 2,935 s each on 4 vCPUs (AMD EPYC 9755).", "relaxations with a learned potential, and not DFT (49 atoms): 3 s on one shared H100.", "r²SCAN+rVV10 single point in our DFT code, 3 runs (72 to 73 atoms): 35 to 94 s each on 16 vCPUs (AMD EPYC, AMD EPYC 9755).", "r²SCAN+rVV10 relaxation in our DFT code, 11 runs (73 atoms): 174 to 896 s each on 16 vCPUs (AMD EPYC 9755).", "HSE06 single point in our DFT code (72 atoms): 16 s on one H100.", "HSE06 relaxation in our DFT code, 2 runs (73 atoms): 14 to 31 s each on one H100.", "HSE06 search for a lower electronic state in our DFT code (73 atoms): 52 s on one H100.", "r²SCAN+rVV10 search for a lower electronic state in our DFT code (73 atoms): 552 s on 16 vCPUs (AMD EPYC 9755).", "screened hybrid single point in our DFT code (72 atoms): 30 s on one H200.", "screened hybrid single point with a search for a lower electronic state in our DFT code (73 atoms): 60 s on one H100.", "rev-vdW-DF2 single point in our DFT code (72 atoms): 33 s on 16 vCPUs (AMD EPYC).", "rev-vdW-DF2 relaxation with a search for a lower electronic state in our DFT code (73 atoms): 165 s on 16 vCPUs (AMD EPYC 9755).", "r²SCAN+rVV10 spin–orbit single point in our DFT code (72 atoms): 17 s on one H100.", "r²SCAN+rVV10 spin–orbit single point with a search for a lower electronic state in our DFT code (73 atoms): 24 s on one H100."]}